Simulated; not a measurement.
{"case": "B in place of Al or Ga at the interface of Al₀.₂₅Ga₀.₇₅N on GaN(0001)", "method": "The results below are calculated by density functional theory, and not measured. Each follows the name of its functional. The learned potential PET-MAD relaxed 102 starting structures. From its lowest, r²SCAN in our DFT code (PAW, 500 eV, Gaussian smearing of 0.1 eV) relaxed 13 to 0.02 eV/Å on a shifted 4×4 k-mesh, and gave the listed sites' values on 8×8. The cell keeps the clean superlattice's size. HSE06, also in our DFT code, ran on the whole cell at r²SCAN's structures. Its value is its difference from r²SCAN on 4×4, added to r²SCAN's. Taking that on 3×3 instead moves the energies and shifts that are given by up to 0.01 eV. Band edges are the bulk crystal's in the same functional, placed in the cell by the potential at its atoms. For the lower density, only each region's lowest site, and any undistorted rival of a distorted one, were relaxed again by r²SCAN in a wider cell, with spin where they had it and values on 3×3. The meshes leave a change of under about 0.03 eV between the densities unresolved. A site has spin only where a moment is given. Nothing has spin–orbit coupling.", "check_against_measurements": "Eight partition energies, of B, P and As between Si or Ge and SiGe and of Be and Zn at junctions on GaAs and InP, were compared with values worked out from measured concentrations, after scaling to the measured alloy where that differed. r²SCAN had the preferred side right in all eight and missed them by 0.05 eV (root mean square), and HSE06 by 0.07 eV, against 0.12 eV for guessing no preference. Arsenic was tested only against Ge, and the values on Si are means over two ordered alloys, of which that with 25% Ge gave P no preference. No measurement tested the segregation energies to the interface itself, the shifts, the offsets, any interstitial, any other dopant or host, or any other sort of junction.", "numerical_checks": "In 13 cases at such junctions, r²SCAN single points in VASP came within 0.02 eV of our DFT code's for one segregation energy each and any shift, and a finer k-mesh moved those by up to 0.02 eV. A longer search found no lower site for that energy. In eight more, with Li, Na, Cu, Br, Tl, Pb, Sc and Cd, r²SCAN in VASP came within 0.03 eV.", "limits": "This is one ordered interface at 0 K, with one dopant atom in each cell. It has no steps, dislocations, vacancies, clusters or second phases, which can dominate a real sample, and nothing tests whether so much of the dopant would dissolve.", "interface": "Calculated figures here are r²SCAN's, unless another method is named. The cell is a coherent (0001) superlattice of 23 Å of GaN and 23 Å of Al₀.₂₅Ga₀.₇₅N, in the wurtzite structure, at r²SCAN's lattice constant of GaN (a = 3.183 Å). The Al₀.₂₅Ga₀.₇₅N is stretched by 0.7% in the plane. The Al₀.₂₅Ga₀.₇₅N is an ordered stand-in for the random alloy, in which every N has one Al and three Ga neighbours. The two interfaces have opposite polarisation charges, and the doped one, in the cell's middle, has the Al₀.₂₅Ga₀.₇₅N on the Ga-polar face. In the clean cell no carriers screen those charges, so an electron's energy changes by −0.09 eV/nm upwards through the GaN and by +0.09 through the Al₀.₂₅Ga₀.₇₅N. These fields depend on the layers' thicknesses, and a dopant's carriers can screen them. The atoms and the period were relaxed in r²SCAN from the ideal lattice's sites. No intermixed or stepped interface was tried, and there are no dislocations.", "definitions": "The segregation energy is that of the cell with B on the lowest site found at the interface, less that with it on the lowest found in one side's interior, both in place of Al or Ga. It is negative where the dopant prefers the interface, which reaches from about 3.8 Å under the boundary to 2.6 Å over it. The boundary is the height at which GaN, below, meets Al₀.₂₅Ga₀.₇₅N. The energies in sites count from that lowest site at the interface. Every cell is neutral and has one dopant, so in an interior too the dopants form a sheet. Its carriers can pass to the other side, 1 to 2 nm away, so that reference isn't a bulk crystal's at a set Fermi level. The shift is the rise that the dopant gives to the bands of Al₀.₂₅Ga₀.₇₅N against those of GaN, from the electrostatic potential at each side's deep atoms, followed along its slope to the boundary. Only one of the cell's two interfaces is doped. An offset is the edge of Al₀.₂₅Ga₀.₇₅N less that of GaN. Sites that replace different atoms are compared at the chemical potentials that the crystals GaN and AlGa₃N₄ set. It wasn't tried in place of N or as an interstitial, where it may lie lower.", "dopant_density_in_1e14_per_cm2": 2.85, "segregation_energy_eV": {"from the interior of GaN": {"r2SCAN": -0.07, "HSE06": -0.08}, "from the interior of Al₀.₂₅Ga₀.₇₅N": {"r2SCAN": 0.05, "HSE06": 0.05}}, "band_offset_shift_eV": {"r2SCAN": -0.02, "HSE06": -0.01}, "lowest_site_at_the_interface": {"relaxed_in": "r2SCAN", "place": "the second atomic layer of Al₀.₂₅Ga₀.₇₅N", "sort": "in place of Al", "height_over_the_boundary_A": 1.6, "neighbours": "4 N at 1.61 to 1.73 Å", "replaces_atom": 79}, "partition_energy_eV": {"inside Al₀.₂₅Ga₀.₇₅N less inside GaN": {"r2SCAN": -0.12, "HSE06": -0.13}}, "band_offsets_eV": {"r2SCAN": {"clean": {"valence": -0.21, "conduction": 0.32}, "doped": {"valence": -0.23, "conduction": 0.3}}, "HSE06": {"clean": {"valence": -0.21, "conduction": 0.3}, "doped": {"valence": -0.22, "conduction": 0.29}}}, "at_a_lower_density_in_r2SCAN": {"dopant_density_in_1e14_per_cm2": 0.71, "segregation_energy_eV": {"from the interior of GaN": 0.02, "from the interior of Al₀.₂₅Ga₀.₇₅N": 0.05}, "band_offset_shift_eV": 0.02, "neighbours_at_the_interface": "4 N at 1.65 to 1.68 Å"}, "sites": [{"relaxed_in": "r2SCAN", "place": "the interior of GaN", "sort": "in place of Ga", "height_over_the_boundary_A": -11.3, "neighbours": "4 N at 1.62 to 1.72 Å", "replaces_atom": 37, "counts_as_the_interface": false, "energy_eV": {"r2SCAN": 0.07, "HSE06": 0.08}}, {"relaxed_in": "r2SCAN", "place": "the fifth atomic layer of GaN", "sort": "in place of Ga", "height_over_the_boundary_A": -6.1, "neighbours": "4 N at 1.62 to 1.72 Å", "replaces_atom": 53, "counts_as_the_interface": false, "energy_eV": {"r2SCAN": 0.07}}, {"relaxed_in": "r2SCAN", "place": "the third atomic layer of GaN", "sort": "in place of Ga", "height_over_the_boundary_A": -3.5, "neighbours": "4 N at 1.62 to 1.72 Å", "replaces_atom": 63, "counts_as_the_interface": true, "energy_eV": {"r2SCAN": 0.06}, "band_offset_shift_eV": {"r2SCAN": 0.01}}, {"relaxed_in": "r2SCAN", "place": "the third atomic layer of GaN", "sort": "in place of Ga", "height_over_the_boundary_A": -3.5, "neighbours": "4 N at 1.62 to 1.73 Å", "replaces_atom": 61, "counts_as_the_interface": true, "energy_eV": {"r2SCAN": 0.08}, "band_offset_shift_eV": {"r2SCAN": 0.01}}, {"relaxed_in": "r2SCAN", "place": "the first atomic layer of GaN", "sort": "in place of Ga", "height_over_the_boundary_A": -0.9, "neighbours": "4 N at 1.61 to 1.73 Å", "replaces_atom": 71, "counts_as_the_interface": true, "energy_eV": {"r2SCAN": 0.01, "HSE06": 0.01}, "band_offset_shift_eV": {"r2SCAN": 0.02, "HSE06": 0.04}}, {"relaxed_in": "r2SCAN", "place": "the second atomic layer of Al₀.₂₅Ga₀.₇₅N", "sort": "in place of Al", "height_over_the_boundary_A": 1.6, "neighbours": "4 N at 1.61 to 1.73 Å", "replaces_atom": 79, "counts_as_the_interface": true, "energy_eV": {"r2SCAN": 0.0, "HSE06": 0.0}, "band_offset_shift_eV": {"r2SCAN": -0.02, "HSE06": -0.01}}, {"relaxed_in": "r2SCAN", "place": "the interior of Al₀.₂₅Ga₀.₇₅N", "sort": "in place of Al", "height_over_the_boundary_A": 11.9, "neighbours": "4 N at 1.60 to 1.72 Å", "replaces_atom": 111, "counts_as_the_interface": false, "energy_eV": {"r2SCAN": -0.05, "HSE06": -0.05}}], "change_in_an_electrons_potential_energy": {"about": "In r²SCAN, with the dopant on that lowest site: the median over the other atoms in slices of 4 Å, against the deep atoms of GaN.", "height_over_the_boundary_A": [-22, -18, -14, -10, -6, -2, 2, 6, 10, 14, 18, 22], "eV": [-0.01, -0.01, 0.0, 0.0, 0.01, 0.0, -0.11, -0.02, -0.01, -0.01, -0.01, -0.01]}, "structures": {"about": "Cartesian positions in Å, both relaxed in r²SCAN. The doped one has the lowest site at the interface, and began from PET-MAD's relaxed structure. Atoms count from 1.", "cell": [[6.3656, 0.0, 0.0], [-3.1828, 5.5127, 0.0], [0.0, 0.0, 46.383]], "boundary_z": 23.05, "clean": ["N -0.001 1.840 0.713", "N -1.591 4.593 0.712", "N 3.182 1.838 0.668", "N 1.589 4.593 0.713", "Ga 1.595 0.922 1.338", "Ga 4.768 0.922 1.338", "Ga -0.001 3.675 1.350", "Ga 3.181 3.670 1.338", "N 1.592 0.920 3.293", "N 4.771 0.920 3.293", "N -0.001 3.675 3.301", "N 3.181 3.673 3.293", "Ga -0.001 1.837 3.931", "Ga -1.594 4.595 3.931", "Ga 3.181 1.838 3.934", "Ga 1.591 4.595 3.931", "N -0.001 1.837 5.886", "N -1.593 4.594 5.886", "N 3.181 1.838 5.888", "N 1.591 4.594 5.886", "Ga 1.590 0.919 6.523", "Ga 4.773 0.919 6.524", "Ga -0.001 3.675 6.521", "Ga 3.181 3.676 6.523", "N 1.590 0.919 8.478", "N 4.773 0.919 8.478", "N -0.002 3.675 8.477", "N 3.181 3.675 8.478", "Ga -0.001 1.838 9.114", "Ga -1.593 4.594 9.114", "Ga 3.181 1.838 9.114", "Ga 1.590 4.594 9.114", "N -0.001 1.838 11.069", "N -1.593 4.594 11.069", "N 3.182 1.838 11.069", "N 1.590 4.594 11.069", "Ga 1.590 0.919 11.705", "Ga 4.773 0.919 11.706", "Ga -0.002 3.675 11.706", "Ga 3.181 3.675 11.705", "N 1.590 0.919 13.660", "N 4.773 0.919 13.660", "N -0.001 3.676 13.660", "N 3.181 3.676 13.660", "Ga -0.001 1.838 14.297", "Ga -1.593 4.594 14.297", "Ga 3.182 1.838 14.297", "Ga 1.590 4.594 14.297", "N -0.001 1.838 16.252", "N -1.592 4.594 16.251", "N 3.181 1.838 16.251", "N 1.590 4.594 16.252", "Ga 1.590 0.919 16.888", "Ga 4.773 0.919 16.888", "Ga -0.001 3.676 16.890", "Ga 3.181 3.676 16.888", "N 1.590 0.919 18.842", "N 4.773 0.919 18.842", "N -0.001 3.676 18.845", "N 3.181 3.676 18.842", "Ga -0.001 1.837 19.480", "Ga -1.594 4.595 19.480", "Ga 3.181 1.838 19.478", "Ga 1.591 4.595 19.480", "N -0.001 1.835 21.436", "N -1.595 4.596 21.436", "N 3.181 1.838 21.430", "N 1.593 4.596 21.436", "Ga 1.592 0.920 22.075", "Ga 4.771 0.920 22.074", "Ga -0.001 3.675 22.064", "Ga 3.182 3.674 22.075", "N 1.621 0.937 24.034", "N 4.742 0.937 24.034", "N -0.001 3.675 24.010", "N 3.182 3.640 24.034", "Ga -0.001 1.838 24.651", "Ga -1.592 4.594 24.651", "Al 3.182 1.838 24.638", "Ga 1.590 4.594 24.651", "N 0.000 1.873 26.607", "N -1.561 4.576 26.607", "N 3.182 1.838 26.532", "N 1.560 4.576 26.607", "Ga 1.597 0.923 27.211", "Ga 4.767 0.923 27.212", "Al 0.000 3.675 27.207", "Ga 3.182 3.668 27.211", "N 1.624 0.938 29.168", "N 4.741 0.938 29.168", "N 0.000 3.675 29.098", "N 3.182 3.637 29.168", "Ga 0.000 1.844 29.773", "Ga -1.586 4.591 29.772", "Al 3.183 1.838 29.773", "Ga 1.586 4.591 29.773", "N 0.000 1.875 31.730", "N -1.559 4.575 31.729", "N 3.183 1.838 31.663", "N 1.559 4.575 31.730", "Ga 1.597 0.922 32.336", "Ga 4.769 0.922 32.336", "Al 0.000 3.675 32.334", "Ga 3.183 3.669 32.336", "N 1.624 0.938 34.292", "N 4.742 0.938 34.292", "N 0.000 3.675 34.224", "N 3.183 3.638 34.292", "Ga 0.000 1.844 34.898", "Ga -1.586 4.591 34.898", "Al 3.183 1.838 34.897", "Ga 1.586 4.591 34.898", "N 0.000 1.876 36.855", "N -1.559 4.575 36.855", "N 3.183 1.838 36.787", "N 1.559 4.575 36.855", "Ga 1.596 0.922 37.460", "Ga 4.769 0.922 37.460", "Al 0.000 3.675 37.459", "Ga 3.182 3.669 37.460", "N 1.623 0.938 39.417", "N 4.742 0.938 39.417", "N 0.000 3.676 39.350", "N 3.182 3.638 39.417", "Ga 0.000 1.844 40.023", "Ga -1.586 4.591 40.023", "Al 3.182 1.838 40.020", "Ga 1.586 4.591 40.023", "N -0.001 1.876 41.980", "N -1.559 4.575 41.980", "N 3.182 1.838 41.909", "N 1.558 4.575 41.980", "Ga 1.597 0.923 42.584", "Ga 4.767 0.923 42.584", "Al -0.001 3.675 42.585", "Ga 3.182 3.668 42.584", "N 1.625 0.939 44.540", "N 4.738 0.939 44.540", "N -0.001 3.675 44.478", "N 3.182 3.635 44.540", "Ga -0.001 1.842 45.144", "Ga -1.589 4.592 45.143", "Al 3.182 1.838 45.152", "Ga 1.587 4.592 45.144"], "doped": ["N -0.001 1.840 0.702", "N -1.591 4.594 0.702", "N 3.182 1.838 0.657", "N 1.588 4.594 0.702", "Ga 1.595 0.923 1.332", "Ga 4.768 0.923 1.332", "Ga -0.001 3.676 1.344", "Ga 3.182 3.670 1.332", "N 1.592 0.921 3.291", "N 4.771 0.921 3.291", "N -0.001 3.676 3.299", "N 3.182 3.674 3.291", "Ga -0.001 1.837 3.934", "Ga -1.594 4.595 3.934", "Ga 3.182 1.838 3.937", "Ga 1.591 4.596 3.934", "N -0.001 1.838 5.893", "N -1.593 4.595 5.892", "N 3.182 1.839 5.894", "N 1.591 4.595 5.893", "Ga 1.590 0.920 6.535", "Ga 4.773 0.920 6.535", "Ga -0.001 3.676 6.533", "Ga 3.181 3.676 6.535", "N 1.590 0.920 8.493", "N 4.773 0.920 8.493", "N -0.001 3.676 8.492", "N 3.182 3.676 8.493", "Ga -0.001 1.839 9.134", "Ga -1.593 4.595 9.134", "Ga 3.182 1.839 9.135", "Ga 1.590 4.595 9.134", "N -0.001 1.838 11.092", "N -1.593 4.595 11.092", "N 3.182 1.838 11.093", "N 1.590 4.595 11.093", "Ga 1.590 0.920 11.734", "Ga 4.773 0.920 11.734", "Ga -0.001 3.676 11.733", "Ga 3.181 3.676 11.734", "N 1.590 0.919 13.693", "N 4.773 0.919 13.693", "N -0.002 3.676 13.690", "N 3.181 3.676 13.693", "Ga -0.002 1.839 14.334", "Ga -1.592 4.594 14.334", "Ga 3.181 1.838 14.334", "Ga 1.589 4.594 14.334", "N -0.002 1.841 16.292", "N -1.591 4.592 16.292", "N 3.181 1.838 16.293", "N 1.587 4.593 16.292", "Ga 1.587 0.917 16.930", "Ga 4.775 0.918 16.930", "Ga -0.002 3.675 16.945", "Ga 3.181 3.678 16.930", "N 1.585 0.916 18.885", "N 4.776 0.916 18.885", "N -0.002 3.675 18.912", "N 3.181 3.680 18.885", "Ga -0.002 1.828 19.543", "Ga -1.602 4.598 19.543", "Ga 3.181 1.837 19.505", "Ga 1.598 4.598 19.543", "N -0.002 1.819 21.510", "N -1.609 4.602 21.510", "N 3.180 1.837 21.438", "N 1.604 4.602 21.510", "Ga 1.626 0.940 22.151", "Ga 4.735 0.939 22.151", "Ga -0.002 3.674 22.087", "Ga 3.180 3.632 22.151", "N 1.773 1.024 24.122", "N 4.588 1.024 24.122", "N -0.003 3.674 24.017", "N 3.180 3.464 24.122", "Ga -0.003 1.859 24.655", "Ga -1.575 4.582 24.655", "B 3.180 1.835 24.696", "Ga 1.570 4.582 24.655", "N -0.003 1.877 26.591", "N -1.559 4.572 26.591", "N 3.180 1.836 26.304", "N 1.553 4.572 26.591", "Ga 1.612 0.931 27.123", "Ga 4.748 0.931 27.123", "Al -0.003 3.674 27.185", "Ga 3.180 3.647 27.123", "N 1.634 0.943 29.090", "N 4.727 0.943 29.090", "N -0.003 3.674 29.063", "N 3.181 3.622 29.090", "Ga -0.003 1.838 29.704", "Ga -1.592 4.592 29.704", "Al 3.180 1.836 29.725", "Ga 1.588 4.592 29.704", "N -0.002 1.871 31.667", "N -1.564 4.576 31.667", "N 3.180 1.837 31.612", "N 1.560 4.576 31.667", "Ga 1.593 0.920 32.283", "Ga 4.768 0.920 32.283", "Al -0.002 3.675 32.270", "Ga 3.181 3.670 32.283", "N 1.622 0.937 34.242", "N 4.740 0.938 34.242", "N -0.001 3.675 34.167", "N 3.181 3.638 34.242", "Ga -0.002 1.845 34.851", "Ga -1.587 4.590 34.851", "Al 3.181 1.838 34.850", "Ga 1.584 4.590 34.851", "N -0.001 1.876 36.811", "N -1.559 4.575 36.811", "N 3.181 1.838 36.743", "N 1.557 4.575 36.811", "Ga 1.595 0.922 37.421", "Ga 4.768 0.922 37.421", "Al -0.001 3.675 37.421", "Ga 3.182 3.669 37.421", "N 1.623 0.938 39.381", "N 4.741 0.938 39.381", "N -0.001 3.676 39.314", "N 3.182 3.638 39.381", "Ga -0.001 1.844 39.993", "Ga -1.587 4.591 39.992", "Al 3.182 1.838 39.989", "Ga 1.585 4.591 39.992", "N -0.001 1.876 41.953", "N -1.560 4.576 41.953", "N 3.182 1.838 41.882", "N 1.557 4.576 41.953", "Ga 1.597 0.923 42.562", "Ga 4.766 0.923 42.562", "Al -0.001 3.676 42.563", "Ga 3.181 3.668 42.562", "N 1.625 0.940 44.522", "N 4.738 0.940 44.522", "N -0.001 3.676 44.459", "N 3.181 3.636 44.522", "Ga -0.001 1.843 45.130", "Ga -1.589 4.592 45.130", "Al 3.181 1.838 45.138", "Ga 1.586 4.592 45.130"]}, "run_times": ["r²SCAN relaxation in our DFT code, 14 runs (144 atoms): 77 to 380 s each on 16 vCPUs (AMD EPYC).", "search of the dopant's sites with the learned potential PET-MAD (144 atoms): 268 s on 16 vCPUs (AMD EPYC).", "r²SCAN single point in our DFT code, 20 runs (4 to 144 atoms): 7 to 384 s each on 16 vCPUs (AMD EPYC, Intel Xeon).", "run in our DFT code that needed a larger machine (144 atoms): 211 s on 16 vCPUs (AMD EPYC).", "HSE06 single point in our DFT code (144 atoms): 93 s on 60 vCPUs (AMD EPYC).", "HSE06 single point in our DFT code, 8 runs (144 atoms): 80 to 168 s each on 32 vCPUs (AMD EPYC).", "HSE06 single point in our DFT code, 3 runs (4 to 144 atoms): 9 to 199 s each on 16 vCPUs (AMD EPYC).", "r²SCAN relaxation in our DFT code, 4 runs (576 atoms): 227 to 669 s each on 32 vCPUs (AMD EPYC).", "r²SCAN single point in our DFT code, 4 runs (576 atoms): 335 to 730 s each on 60 vCPUs (AMD EPYC, Intel Xeon).", "r²SCAN band edges of a bulk crystal in our DFT code, 4 runs (4 to 16 atoms): 6 to 23 s each on 16 vCPUs (AMD EPYC).", "HSE06 band edges of a bulk crystal in our DFT code, 2 runs (4 to 16 atoms): 10 to 40 s each on 16 vCPUs (AMD EPYC)."]}